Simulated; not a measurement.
{"formula": "CdZn2S3", "space_group": "Cc", "property": "point defect", "of": {"defect": "Al on Zn's site", "site": ["Zn", "4a", 0.0004, 0.417, 0.0028]}, "method": {"name": "DD-RSH-CAM supercell at one k-point, with the atoms held where r²SCAN left them after a search in PBEsol, and corrected for its size", "program": "VASP 6.6.1, with our DFT code for the band gap and the permittivities, and pydefect 0.10.1 for the correction", "known_error": "Seventeen donors' levels were 0.19 eV from measured ones on average, but the six deeper than 0.1 eV were 0.4 off and the worst 1.7."}, "notes": ["Charges from +1 to −1 were calculated, in a supercell of 48 atoms whose images lie 10.3 Å apart. There, at one mean-value k-point, away from Γ, VASP relaxed twelve defect structures with PBEsol, and then, with r²SCAN, the best at each charge that the defect held. A relaxation stops, often at its first step in the second functional, once it is predicted to gain under 4 meV more in the first or 8 meV in the second, and that gain is counted. One that runs out of steps may have up to 50 meV left. The size correction (after Kumagai and Oba) uses a static permittivity of 8.8 to 8.9 by axis. Of two sites it is on the one that is lowest at a charge of +1, by 0.01 eV in PBEsol. Its other charges were started only there, and on another site its levels may differ.", "Only the nearest neighbours are listed, so longer bonds may be left out.", "A shallow level's depth isn't the hybrid's own, since the model takes its mass and permittivity from the study in r²SCAN.", "The remaining notes are on the crystal's structure and ground state.", "The gap in r²SCAN is typically 20 to 30% too narrow, by our tests."], "values": {"host_band_gap_eV": 3.47, "stable_charges": [1, 0], "transition_levels": [{"charges": "+1/0", "above_valence_band_eV": 3.43, "below_conduction_band_eV": 0.03, "kind": "shallow donor"}]}, "structure": {"cell": {"a": 6.787, "b": 11.804, "c": 6.76, "beta": 109.08}, "sites": [["Cd", "4a", 0, 0.0869, 0], ["Zn", "4a", 0.0004, 0.417, 0.0028], ["Zn", "4a", 0.0017, 0.2547, 0.5038], ["S", "4a", 0.1053, 0.4185, 0.3696], ["S", "4a", 0.1357, 0.2625, 0.8717], ["S", "4a", 0.1386, 0.0947, 0.3946]], "relaxed_in": "r²SCAN", "starting_structure": "a calculated one from the Alexandria database"}, "ground_state": {"method": "r²SCAN", "program": "our DFT code", "energy_above_hull_meV_per_atom": 10, "magnetic_order": "none"}, "notes_on_the_results": {"notes": ["VASP then ran DD-RSH-CAM on three of the defect's structures and on the perfect cell, with the atoms held. Those are the states that were stable in r²SCAN or might become so, and the hybrid hasn't tested any other charge. The valence-band top is the perfect cell's highest level, moved by r²SCAN's step from its k-point to the true top, and the gap of 3.5 eV is DD-RSH-CAM's by our DFT code. DD-RSH-CAM's share of exact exchange falls from 100% at short range to 18% at long range, which is the inverse of the crystal's electronic permittivity, and is half way between at 0.4 Å.", "As the Fermi level rises through the gap, the defect's charge goes from +1 to 0. (+1/0) is shallow: no deeper state of its electron was found, and a hydrogen-like model with a calculated band mass of 0.19 free-electron masses binds it by roughly 0.033 eV. No negative state was found to be stable in the gap (though the crossing (+1/−1) lies only 0.42 eV inside the conduction band).", "Counting from the valence-band top, the study from r²SCAN's energies, in HSE06's gap of 2.8 eV, has (+1/0) shallow, about 0.033 eV from the conduction-band bottom by a hydrogen-like model.", "At a charge of +1, it has 4 S at 2.27 Å, where Zn had 4 S at 2.34 Å.", "In DD-RSH-CAM some of the charge is in a band at a charge of 0, so that state is left out.", "At a charge of −1 the extra electrons spread widely from each of the search's usual starting structures that settled in PBEsol, whose conduction band lies too low. So four distorted starting structures were relaxed again at a k-point where that band lies 0.68 eV higher. The lowest structure that kept those electrons localised was relaxed in r²SCAN at the usual k-point, and kept them there too.", "These further numbers aren't settled. A state at a charge of 0 isn't counted, since some of the charge is in a band. If it is counted, then by DD-RSH-CAM's own states, at +1, 0 and −1, (+1/0) lies 0.34 eV inside the conduction band. The energy of so spread an electron depends on the cell. At its one k-point, the perfect crystal's lowest empty level lies 0.92 eV above the conduction-band bottom, and the electron gains up to 0.33 eV by exchange with itself."]}, "run_times": {"this_property": ["Our DFT code, r²SCAN DFPT permittivity and Born charges with their ground state (12 atoms, 4×4×4 k-mesh, further k-points of its own for the field's response): 38 s on 16 vCPUs (AMD EPYC).", "Our DFT code, RPA@r²SCAN dielectric matrix at one q-point with its ground state (12 atoms, 3 k-points, 1,068 empty bands, 150 eV screening cutoff): 36 s on 16 vCPUs (AMD EPYC).", "Our DFT code, DD-RSH-CAM single point (12 atoms, 36 k-points): 40 s on 16 vCPUs (AMD EPYC).", "Our DFT code, r²SCAN single point (12 atoms, 36 k-points): 7 s on 4 vCPUs (AMD EPYC 9R45).", "Our DFT code, HSE06 single point (12 atoms, 36 k-points): 59 s on 16 vCPUs (AMD EPYC).", "Our DFT code, r²SCAN single point with band energies (12 atoms, 80 k-points, bands at 4 k-points): 21 s on 4 vCPUs (AMD EPYC).", "Our DFT code, r²SCAN DFPT Γ-point phonons, permittivity and Born charges with their ground state (12 atoms, 4×4×4 k-mesh, further k-points of its own for the field's response): 87 s on 16 vCPUs (AMD EPYC).", "pydefect, finite-size charge corrections, 14 runs: 1 to 3 s each on 4 vCPUs, summing to 27 s.", "Its runs, timed or not, include those on the perfect crystal, and the semilocal search for the defect's structures."]}}